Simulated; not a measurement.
{"formula": "Fe4Sb12Te", "space_group": "Im-3", "property": "altermagnetism and spin splitting", "method": {"name": "r²SCAN", "program": "dft", "known_error": "Its classing of a given order agreed with a second analysis for all 137 antiferromagnets in our tests, so it is as sure as the calculated order and structure."}, "notes": ["These values belong to the calculated collinear order, which may well not be the real one, and another order would have others.", "In the calculated order, spins are opposed in all of the Fe–Fe pairs at 4.65 Å and in none at 6.57 Å. The real crystal's pattern can be another.", "The values leave out spin–orbit coupling.", "The remaining notes are on the crystal's structure and ground state.", "r²SCAN can give a metal moments that are too large, or that the real one lacks, and can choose the wrong order.", "r²SCAN puts the magnetic metals Cr, Fe and Co too low in energy beside many of their compounds, so this crystal's energy above the hull may be too high."], "caution": "The crystal's structure or ground state is in some doubt; see the notes after the results.", "values": {"is_altermagnet": false, "largest_spin_moment_within_a_sphere_μB": 2.05, "best_other_order_less_best_altermagnet_meV_per_magnetic_atom": -14}, "structure": {"cell": {"a": 9.294}, "sites": [["Fe", "8c", 0.25, 0.25, 0.25], ["Sb", "24g", 0, 0.1561, 0.3378], ["Te", "2a", 0, 0, 0]], "relaxed_in": "r²SCAN", "starting_structure": "a calculated one from the Alexandria database"}, "ground_state": {"method": "r²SCAN", "program": "dft", "energy_above_hull_meV_per_atom": 115, "magnetic_order": "antiferromagnetic", "kind_of_order_is_decided_in_this_method": false}, "notes_on_the_results": {"notes": ["It isn't an altermagnet, since a translation takes one spin's atoms to the other's, which makes the two spins' bands the same at every k-point. Of the orders that were searched, the best altermagnet lies 14 meV per Fe higher. That compares the best order of each sort on the structure and k-points of the search's rougher runs, and so leaves out what each gains by relaxing.", "The remaining notes are on the crystal's structure and ground state.", "The magnetic order is undecided, since the lowest states are too close to rank with confidence."]}}